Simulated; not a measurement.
{"material": "La on GaP(001)", "family": "semiconductors under one contact", "design": {"semiconductor": "GaP", "face": "(001)", "contact": "La"}, "name": "La on GaP(001)", "semiconductor": "GaP", "semiconductor_face": "(001)", "contact": "La", "contact_structure": "fcc", "contact_space_group": "Fm-3m", "spin": "none, so any magnetic order is left out", "terminating_element": null, "segregated_element": null, "method": "Periodic cells of alternating semiconductor and contact, each with two interfaces and its own orientation of the contact, which takes the strain. The learned potential PET-MAD chose each cell's endings and arrangement. Our DFT code then relaxed all but the semiconductor's middle in r²SCAN (PAW, 480 eV). A barrier joins r²SCAN's Fermi level to the bulk's HSE06 band edges through the electrostatic potential in that middle, with spin–orbit coupling in the valence edge. It and the interface energy are means of the cell's two interfaces. The interface energy is against the bulk semiconductor and the strained contact, whose strain energy is the learned potential's, at the chemical potentials given, which are in the middle of any range that is left free, and against the pure element for any added atoms. That with no reservoir has each cell at the potentials that favour it least, of those that the two crystals allow. A relaxation has settled once its forces are under 0.12 eV/Å and the next step promises under 0.03 eV, or once they are under 0.35 eV/Å and two steps have gained under 0.03 eV.", "check_against_measurements": {"summary": "The calculated electron barriers were compared with 84 published values, for cleanly laid metals and a few silicides on 16 semiconductors, and their difference between two semiconductors under one contact was 0.42 eV off (root mean square), or 0.38 eV without two partly finished cases. Diamond, SiC, GaN and ZnO were then set aside, as their barriers had been 0.6 to 1.2 eV off in separate checks of changing the contact, and on the other eleven it was 0.30 eV off, against 0.58 eV for predicting none, with barriers that were 0.16 eV too low on average, and nearly 0.4 eV on ZnS, ZnTe and CdTe. The difference between two contacts on one III–V crystal was worse than predicting none, and so was that between two nitrides or other such compounds on Si or Ge. On Ge, counting a later comparison, six of the seven contacts that were calculated under 0.35 eV measure 0.49 to 0.60. The ordered alloys, InAs, GaSb, AlSb, AlP, BP, BAs, BeTe, CdSe, the polar faces of CdS, compound contacts on any of these but Si and Ge, hole barriers, interface energies and the effect of changing the face are unchecked.", "properties": {"electron barrier": {"bar": "missed, with an error in a change of 0.42 eV, against a bar of 0.40 and 1.50 for predicting no change, once two partly finished cases are counted", "least_change_taken_as_resolved": "0.45 eV"}}, "failed": {"a barrier's change between two contacts on one III–V crystal": "an error in a change of 0.22 eV, against a bar of 0.40 and 0.17 for predicting no change", "a barrier's change between two nitrides or other such compounds on Si or Ge": "an error in a change of 0.36 eV, against a bar of 0.40 and 0.26 for predicting no change"}}, "notes": ["every interface is clean and at 0 K; the search lets the outer 3 to 4 Å of each crystal mix, which for a reactive metal can take up most or all of the contact, as that may be only 11 Å thick", "the search is short and can miss the lowest arrangement, and the barriers have no image lowering or band bending", "the k-mesh is shifted to leave out the zone's centre, so states at a band's very edge aren't sampled; a negative barrier means that the Fermi level lies in the band, and its size is rough", "VASP supplied the band edges' small steps from the k-mesh to the true extrema, and the spin–orbit shift"], "caution": "Some of these results are doubtful; see the notes after them.", "electron_barrier_eV": 0.77, "hole_barrier_eV": 1.47, "hse06_band_gap_eV": 2.23, "interface_energy_J_per_m2": -3.21, "interface_energy_with_no_reservoir_J_per_m2": -2.83, "values_are": "means over the cells", "cells_without_a_result": 0, "barrier_standard_error_eV": 0.18, "barrier_standard_error_is": "from the difference between a cell's two interfaces", "chemical_potentials_against_the_elements_eV": {"Ga": -0.53, "P": -0.53, "La": 0.0}, "cells": [{"contact_face": "(100)", "contact_strains_percent": [3.1, 3.1], "area_angstrom2": 74.3, "formula": "Ga45La30P52", "electron_barrier_eV": 0.79, "hole_barrier_eV": 1.45, "interface_energy_J_per_m2": -3.37, "rough_electron_barriers_at_the_semiconductors_upper_and_lower_faces_from_the_field_in_its_middle_eV": [0.87, 0.7], "k_mesh": [4, 4, 1], "largest_force_eV_per_angstrom": 0.096, "relaxation_settled": true, "thickest_mixed_layer_angstrom": 7.1, "contact_atoms": 30, "contact_atoms_over_3.6_angstrom_from_the_semiconductors": 0, "structure_from_the_learned_potential": {"lattice_angstrom": [[3.854, 7.707, 0.0], [-7.707, 3.854, 0.0], [-5.253, -1.786, 40.013]], "species": ["P", "La", "La", "P", "La", "La", "La", "P", "P", "P", "P", "La", "La", "La", "La", "La", "Ga", "Ga", "Ga", "Ga", "Ga", "P", "P", "P", "P", "P", "Ga", "Ga", "Ga", "Ga", "Ga", "P", "P", "P", "P", "P", "Ga", "Ga", "Ga", "Ga", "Ga", "P", "P", "P", "P", "P", "Ga", "Ga", "Ga", "Ga", "Ga", "P", "P", "P", "P", "P", "Ga", "Ga", "Ga", "Ga", "Ga", "P", "P", "P", "P", "P", "Ga", "Ga", "Ga", "Ga", "Ga", "P", "P", "P", "P", "P", "Ga", "Ga", "Ga", "Ga", "Ga", "P", "P", "P", "P", "P", "Ga", "Ga", "Ga", "Ga", "Ga", "P", "P", "P", "P", "P", "Ga", "Ga", "La", "Ga", "La", "Ga", "P", "La", "La", "P", "La", "P", "La", "Ga", "La", "P", "P", "La", "La", "La", "La", "La", "La", "La", "La", "P", "La", "La", "La", "La", "La"], "cartesian_positions_angstrom": [[-3.071, 7.8, -19.582], [2.105, 7.527, -16.815], [-3.279, 8.538, -16.506], [-2.036, 2.658, -17.132], [-1.003, 5.278, -16.419], [1.022, 2.451, -16.464], [-4.624, 3.191, -15.89], [-3.901, 5.94, -15.522], [-0.56, 8.012, -15.26], [-3.505, 11.234, -14.833], [0.041, 3.829, -13.94], [-1.986, 1.753, -13.915], [2.043, 5.722, -13.319], [-1.923, 6.124, -13.205], [-5.863, 5.564, -12.807], [-1.893, 9.709, -12.583], [-3.33, 3.758, -11.71], [-3.997, 7.71, -11.604], [0.484, 7.754, -11.582], [-0.689, 3.762, -11.546], [3.291, 7.781, -11.495], [-3.813, 5.732, -10.292], [0.015, 5.734, -10.328], [-3.915, 9.641, -10.211], [-3.806, 1.937, -10.184], [0.017, 1.959, -10.191], [-1.897, 5.804, -8.878], [-1.933, 9.654, -8.849], [-5.725, 5.77, -8.846], [1.885, 5.734, -8.828], [-1.911, 1.939, -8.77], [-1.926, 7.717, -7.518], [-5.787, 3.856, -7.493], [-1.917, 3.891, -7.48], [1.912, 7.683, -7.489], [-5.773, 7.68, -7.481], [-0.011, 7.71, -6.118], [-3.852, 3.859, -6.116], [-3.841, 7.708, -6.12], [-0.009, -0.002, -6.116], [0.005, 3.853, -6.11], [-3.854, 1.927, -4.769], [-3.854, 5.781, -4.769], [-3.854, 9.634, -4.769], [0.0, 1.927, -4.769], [0.0, 5.781, -4.769], [1.927, 5.781, -3.406], [-1.927, 1.927, -3.406], [-1.927, 5.781, -3.406], [-1.927, 9.634, -3.406], [-5.781, 5.781, -3.406], [1.927, 7.708, -2.044], [-1.927, 3.854, -2.044], [-1.927, 7.708, -2.044], [-5.781, 3.854, -2.044], [1.927, 3.854, -2.044], [-3.854, 7.708, -0.681], [0.0, 0.0, -0.681], [0.0, 3.854, -0.681], [0.0, 7.708, -0.681], [-3.854, 3.854, -0.681], [-3.854, 9.634, 0.681], [0.0, 1.927, 0.681], [0.0, 5.781, 0.681], [0.0, 9.634, 0.681], [-3.854, 5.781, 0.681], [-1.927, 5.781, 2.044], [-1.927, 9.634, 2.044], [-5.781, 5.781, 2.044], [1.927, 5.781, 2.044], [-1.927, 1.927, 2.044], [-1.927, 7.708, 3.406], [-5.781, 3.854, 3.406], [1.927, 3.854, 3.406], [1.927, 7.708, 3.406], [-1.927, 3.854, 3.406], [0.0, 3.854, 4.769], [0.0, 7.708, 4.769], [-3.854, 3.854, 4.769], [-3.854, 7.708, 4.769], [-3.854, 11.561, 4.769], [0.016, 5.779, 6.136], [0.018, 9.643, 6.116], [-3.942, 5.769, 6.11], [-3.855, 9.648, 6.177], [0.041, 1.909, 6.153], [-1.991, 5.851, 7.342], [-1.903, 1.908, 7.451], [-1.862, 9.715, 7.496], [1.895, 5.834, 7.548], [-5.793, 5.728, 7.612], [-1.872, 3.92, 8.74], [-1.999, 7.723, 8.729], [1.922, 7.827, 9.009], [-5.755, 7.63, 9.046], [-5.762, 3.817, 9.093], [-3.679, 3.165, 10.04], [-0.108, 7.142, 10.014], [-4.01, 9.673, 10.218], [-0.094, 4.458, 10.217], [-3.14, 6.106, 10.832], [-6.076, 7.013, 11.597], [-1.164, 8.354, 11.874], [-1.64, 1.917, 11.993], [-5.328, 3.657, 12.416], [3.34, 7.082, 12.795], [0.195, 5.744, 13.014], [-3.165, 5.55, 13.887], [-3.236, 8.572, 14.256], [-0.142, 8.696, 13.993], [-5.933, 6.3, 14.579], [-1.033, 3.092, 14.782], [1.729, 5.133, 15.55], [2.672, 7.941, 15.472], [-0.91, 6.321, 16.12], [-3.797, 3.171, 15.906], [-6.469, 4.036, 18.672], [-0.286, 3.239, 17.652], [-3.488, 6.241, 17.999], [2.706, 5.315, 18.177], [0.689, 8.659, 18.814], [-2.134, 8.952, 17.252], [-5.511, 6.768, 21.186], [-0.498, 5.223, 20.417], [-2.149, 8.504, 20.269], [2.684, 7.167, 21.471], [-3.352, 3.479, 20.546]]}, "structure_relaxed_in_r2scan": {"lattice_angstrom": [[3.854, 7.707, 0.0], [-7.707, 3.854, 0.0], [-5.138, -1.865, 40.194]], "species": ["P", "La", "La", "P", "La", "La", "La", "P", "P", "P", "P", "La", "La", "La", "La", "La", "Ga", "Ga", "Ga", "Ga", "Ga", "P", "P", "P", "P", "P", "Ga", "Ga", "Ga", "Ga", "Ga", "P", "P", "P", "P", "P", "Ga", "Ga", "Ga", "Ga", "Ga", "P", "P", "P", "P", "P", "Ga", "Ga", "Ga", "Ga", "Ga", "P", "P", "P", "P", "P", "Ga", "Ga", "Ga", "Ga", "Ga", "P", "P", "P", "P", "P", "Ga", "Ga", "Ga", "Ga", "Ga", "P", "P", "P", "P", "P", "Ga", "Ga", "Ga", "Ga", "Ga", "P", "P", "P", "P", "P", "Ga", "Ga", "Ga", "Ga", "Ga", "P", "P", "P", "P", "P", "Ga", "Ga", "La", "Ga", "La", "Ga", "P", "La", "La", "P", "La", "P", "La", "Ga", "La", "P", "P", "La", "La", "La", "La", "La", "La", "La", "La", "P", "La", "La", "La", "La", "La"], "cartesian_positions_angstrom": [[-3.224, 7.933, -19.74], [2.115, 7.629, -16.93], [-3.346, 8.593, -16.659], [-2.003, 2.745, -17.218], [-0.925, 5.337, -16.47], [1.006, 2.347, -16.528], [-4.512, 3.252, -15.789], [-3.91, 6.047, -15.454], [-0.546, 8.063, -15.305], [-3.508, 11.217, -14.903], [0.019, 3.793, -13.924], [-1.943, 1.662, -13.858], [2.051, 5.701, -13.406], [-1.864, 6.17, -13.293], [-5.825, 5.611, -12.845], [-1.886, 9.701, -12.646], [-3.31, 3.783, -11.691], [-3.879, 7.714, -11.626], [0.459, 7.719, -11.572], [-0.666, 3.785, -11.531], [3.313, 7.781, -11.504], [-3.832, 5.736, -10.298], [-0.002, 5.747, -10.302], [-3.903, 9.66, -10.236], [-3.799, 1.933, -10.216], [-0.009, 1.954, -10.19], [-1.918, 5.821, -8.89], [-1.93, 9.663, -8.885], [-5.742, 5.764, -8.871], [1.893, 5.723, -8.862], [-1.924, 1.937, -8.782], [-1.929, 7.733, -7.52], [-5.782, 3.855, -7.498], [-1.926, 3.895, -7.485], [1.916, 7.675, -7.497], [-5.767, 7.677, -7.488], [-0.006, 7.71, -6.134], [-3.853, 3.858, -6.129], [-3.844, 7.709, -6.132], [-0.007, -0.006, -6.133], [0.003, 3.851, -6.13], [-3.854, 1.927, -4.769], [-3.854, 5.781, -4.769], [-3.854, 9.634, -4.769], [0.0, 1.927, -4.769], [0.0, 5.781, -4.769], [1.927, 5.781, -3.406], [-1.927, 1.927, -3.406], [-1.927, 5.781, -3.406], [-1.927, 9.634, -3.406], [-5.781, 5.781, -3.406], [1.927, 7.708, -2.044], [-1.927, 3.854, -2.044], [-1.927, 7.708, -2.044], [-5.781, 3.854, -2.044], [1.927, 3.854, -2.044], [-3.854, 7.708, -0.681], [0.0, 0.0, -0.681], [0.0, 3.854, -0.681], [0.0, 7.708, -0.681], [-3.854, 3.854, -0.681], [-3.854, 9.634, 0.681], [0.0, 1.927, 0.681], [0.0, 5.781, 0.681], [0.0, 9.634, 0.681], [-3.854, 5.781, 0.681], [-1.927, 5.781, 2.044], [-1.927, 9.634, 2.044], [-5.781, 5.781, 2.044], [1.927, 5.781, 2.044], [-1.927, 1.927, 2.044], [-1.927, 7.708, 3.406], [-5.781, 3.854, 3.406], [1.927, 3.854, 3.406], [1.927, 7.708, 3.406], [-1.927, 3.854, 3.406], [0.0, 3.854, 4.769], [0.0, 7.708, 4.769], [-3.854, 3.854, 4.769], [-3.854, 7.708, 4.769], [-3.854, 11.561, 4.769], [0.001, 5.784, 6.133], [0.026, 9.642, 6.119], [-3.944, 5.772, 6.107], [-3.86, 9.646, 6.162], [0.047, 1.912, 6.136], [-2.005, 5.828, 7.369], [-1.882, 1.908, 7.458], [-1.866, 9.728, 7.49], [1.886, 5.83, 7.548], [-5.798, 5.749, 7.619], [-1.856, 3.902, 8.739], [-2.042, 7.725, 8.737], [1.949, 7.814, 8.99], [-5.76, 7.671, 9.032], [-5.764, 3.836, 9.062], [-3.687, 3.309, 10.069], [-0.11, 7.24, 9.981], [-3.95, 9.697, 10.235], [-0.109, 4.536, 10.218], [-3.081, 6.201, 11.048], [-6.033, 7.076, 11.515], [-1.126, 8.333, 11.961], [-1.684, 2.004, 11.955], [-5.301, 3.678, 12.464], [3.354, 7.172, 12.805], [0.548, 5.93, 12.913], [-3.406, 5.676, 14.054], [-3.254, 8.696, 14.354], [-0.141, 8.734, 14.055], [-6.195, 6.419, 14.526], [-1.18, 3.322, 14.834], [1.804, 5.199, 15.601], [2.54, 8.109, 15.536], [-0.873, 6.261, 16.047], [-3.953, 3.254, 15.977], [-6.679, 4.113, 18.588], [-0.414, 3.439, 17.708], [-3.628, 6.133, 17.987], [2.79, 5.349, 18.265], [1.013, 8.463, 18.715], [-2.118, 8.764, 17.346], [-5.552, 6.528, 21.408], [-0.284, 5.258, 20.602], [-2.069, 8.476, 20.339], [2.887, 7.226, 21.629], [-3.435, 3.489, 20.682]]}}, {"contact_face": "(110)", "contact_strains_percent": [3.1, -2.8], "area_angstrom2": 59.4, "formula": "Ga34La25P39", "electron_barrier_eV": 0.75, "hole_barrier_eV": 1.49, "interface_energy_J_per_m2": -3.04, "rough_electron_barriers_at_the_semiconductors_upper_and_lower_faces_from_the_field_in_its_middle_eV": [0.4, 1.09], "k_mesh": [6, 4, 1], "largest_force_eV_per_angstrom": 0.079, "relaxation_settled": true, "thickest_mixed_layer_angstrom": 7.4, "contact_atoms": 25, "contact_atoms_over_3.6_angstrom_from_the_semiconductors": 0, "structure_from_the_learned_potential": {"lattice_angstrom": [[3.854, 3.854, 0.0], [-7.707, 7.707, 0.0], [-1.894, 0.034, 39.013]], "species": ["P", "P", "La", "La", "P", "P", "La", "La", "La", "P", "La", "P", "Ga", "Ga", "Ga", "La", "P", "P", "Ga", "P", "Ga", "Ga", "Ga", "Ga", "P", "P", "P", "P", "Ga", "Ga", "Ga", "Ga", "P", "P", "P", "P", "Ga", "Ga", "Ga", "Ga", "P", "P", "P", "P", "Ga", "Ga", "Ga", "Ga", "P", "P", "P", "P", "Ga", "Ga", "Ga", "Ga", "P", "P", "P", "P", "Ga", "Ga", "Ga", "Ga", "P", "P", "P", "P", "Ga", "Ga", "Ga", "Ga", "P", "P", "P", "P", "La", "La", "La", "La", "Ga", "P", "La", "La", "Ga", "P", "La", "La", "La", "La", "La", "La", "La", "La", "La", "La", "La", "La"], "cartesian_positions_angstrom": [[-2.951, 8.1, -18.499], [1.609, 4.322, -16.858], [-0.936, 6.01, -17.291], [-4.371, 9.588, -16.501], [-2.858, 4.118, -16.371], [-5.995, 7.389, -15.819], [-0.356, 2.382, -15.594], [-3.627, 6.001, -14.241], [0.264, 6.109, -13.913], [-1.839, 8.073, -13.026], [-2.959, 10.9, -12.953], [-0.913, 1.567, -12.734], [-1.409, 3.938, -12.797], [-3.728, 4.134, -11.489], [-4.063, 8.089, -11.773], [1.213, 3.444, -11.228], [-0.064, 5.916, -10.38], [-3.841, 6.112, -10.249], [0.025, 0.911, -10.263], [-3.786, 9.949, -10.112], [-1.948, 1.901, -9.003], [-1.894, 5.85, -8.907], [-5.68, 5.838, -8.788], [-5.756, 9.512, -8.761], [-1.912, 3.838, -7.607], [1.837, 3.848, -7.516], [-1.887, 7.729, -7.498], [-5.746, 7.685, -7.369], [3.798, 3.855, -6.121], [-0.053, 3.85, -6.128], [-3.807, 3.852, -6.15], [-3.782, 7.712, -6.085], [0.0, 1.927, -4.769], [0.0, 5.781, -4.769], [-3.854, 5.781, -4.769], [-3.854, 9.634, -4.769], [-1.927, 9.634, -3.406], [1.927, 1.927, -3.406], [-1.927, 1.927, -3.406], [-1.927, 5.781, -3.406], [-5.781, 7.708, -2.044], [1.927, 3.854, -2.044], [-1.927, 3.854, -2.044], [-1.927, 7.708, -2.044], [-3.854, 3.854, -0.681], [-3.854, 7.708, -0.681], [3.854, 3.854, -0.681], [0.0, 3.854, -0.681], [-3.854, 5.781, 0.681], [-3.854, 9.634, 0.681], [0.0, 1.927, 0.681], [0.0, 5.781, 0.681], [-1.927, 1.927, 2.044], [-1.927, 5.781, 2.044], [-5.781, 5.781, 2.044], [-5.781, 9.634, 2.044], [-1.927, 3.854, 3.406], [-1.927, 7.708, 3.406], [-5.781, 7.708, 3.406], [1.927, 3.854, 3.406], [3.854, 3.854, 4.769], [0.0, 3.854, 4.769], [0.0, 7.708, 4.769], [-3.854, 7.708, 4.769], [-0.017, 1.927, 6.158], [0.019, 5.771, 6.141], [-3.837, 5.78, 6.128], [-3.87, 9.642, 6.151], [-1.906, 5.739, 7.465], [-5.764, 5.796, 7.44], [1.921, 5.78, 7.528], [-5.803, 9.65, 7.499], [-1.91, 7.715, 8.914], [-1.928, 3.843, 8.978], [-5.771, 7.71, 8.936], [1.9, 3.848, 9.096], [-3.831, 5.83, 10.18], [-0.076, 5.822, 10.259], [0.008, 1.868, 10.277], [-3.799, 9.624, 10.112], [-1.569, 3.282, 12.545], [-2.156, 5.659, 12.612], [1.677, 4.152, 13.034], [-0.776, 8.08, 13.386], [-3.103, 10.414, 13.011], [1.216, 6.38, 14.874], [-1.268, 4.945, 15.476], [-4.155, 7.533, 14.032], [0.397, 1.736, 14.667], [-0.47, 7.882, 17.089], [-3.262, 10.153, 16.227], [1.906, 4.872, 17.271], [-3.582, 6.817, 18.151], [1.594, 1.355, 18.082], [-0.992, 3.74, 19.273], [-2.537, 9.667, 20.796], [2.543, 4.175, 20.261], [-0.183, 6.677, 19.87]]}, "structure_relaxed_in_r2scan": {"lattice_angstrom": [[3.854, 3.854, 0.0], [-7.707, 7.707, 0.0], [-1.787, -0.018, 39.131]], "species": ["P", "P", "La", "La", "P", "P", "La", "La", "La", "P", "La", "P", "Ga", "Ga", "Ga", "La", "P", "P", "Ga", "P", "Ga", "Ga", "Ga", "Ga", "P", "P", "P", "P", "Ga", "Ga", "Ga", "Ga", "P", "P", "P", "P", "Ga", "Ga", "Ga", "Ga", "P", "P", "P", "P", "Ga", "Ga", "Ga", "Ga", "P", "P", "P", "P", "Ga", "Ga", "Ga", "Ga", "P", "P", "P", "P", "Ga", "Ga", "Ga", "Ga", "P", "P", "P", "P", "Ga", "Ga", "Ga", "Ga", "P", "P", "P", "P", "La", "La", "La", "La", "Ga", "P", "La", "La", "Ga", "P", "La", "La", "La", "La", "La", "La", "La", "La", "La", "La", "La", "La"], "cartesian_positions_angstrom": [[-2.992, 8.203, -18.665], [1.497, 4.325, -16.877], [-0.911, 6.108, -17.493], [-4.408, 9.635, -16.544], [-2.751, 4.216, -16.339], [-5.986, 7.372, -15.824], [-0.366, 2.337, -15.575], [-3.657, 5.997, -14.166], [0.167, 5.998, -14.13], [-1.86, 8.021, -13.048], [-3.042, 10.872, -12.977], [-1.008, 1.537, -12.754], [-1.511, 3.843, -12.837], [-3.762, 4.037, -11.534], [-4.124, 8.027, -11.721], [1.087, 3.408, -11.302], [-0.057, 5.878, -10.328], [-3.85, 6.027, -10.267], [0.024, 0.873, -10.275], [-3.834, 9.944, -10.148], [-1.93, 1.906, -8.984], [-1.914, 5.833, -8.916], [-5.719, 5.826, -8.841], [-5.775, 9.532, -8.792], [-1.914, 3.844, -7.58], [1.853, 3.844, -7.507], [-1.911, 7.727, -7.508], [-5.754, 7.681, -7.401], [3.804, 3.854, -6.138], [-0.04, 3.851, -6.139], [-3.824, 3.851, -6.166], [-3.807, 7.711, -6.105], [0.0, 1.927, -4.769], [0.0, 5.781, -4.769], [-3.854, 5.781, -4.769], [-3.854, 9.634, -4.769], [-1.927, 9.634, -3.406], [1.927, 1.927, -3.406], [-1.927, 1.927, -3.406], [-1.927, 5.781, -3.406], [-5.781, 7.708, -2.044], [1.927, 3.854, -2.044], [-1.927, 3.854, -2.044], [-1.927, 7.708, -2.044], [-3.854, 3.854, -0.681], [-3.854, 7.708, -0.681], [3.854, 3.854, -0.681], [0.0, 3.854, -0.681], [-3.854, 5.781, 0.681], [-3.854, 9.634, 0.681], [0.0, 1.927, 0.681], [0.0, 5.781, 0.681], [-1.927, 1.927, 2.044], [-1.927, 5.781, 2.044], [-5.781, 5.781, 2.044], [-5.781, 9.634, 2.044], [-1.927, 3.854, 3.406], [-1.927, 7.708, 3.406], [-5.781, 7.708, 3.406], [1.927, 3.854, 3.406], [3.854, 3.854, 4.769], [0.0, 3.854, 4.769], [0.0, 7.708, 4.769], [-3.854, 7.708, 4.769], [-0.011, 1.927, 6.154], [0.025, 5.772, 6.141], [-3.846, 5.778, 6.123], [-3.883, 9.642, 6.138], [-1.912, 5.745, 7.462], [-5.786, 5.803, 7.44], [1.936, 5.784, 7.55], [-5.808, 9.677, 7.53], [-1.922, 7.719, 8.903], [-1.914, 3.854, 8.991], [-5.772, 7.712, 8.939], [1.905, 3.867, 9.127], [-3.845, 5.822, 10.183], [-0.098, 5.852, 10.23], [0.038, 1.847, 10.381], [-3.788, 9.635, 10.16], [-1.657, 3.441, 12.499], [-2.141, 5.831, 12.608], [1.485, 4.332, 12.929], [-0.79, 8.238, 13.494], [-3.206, 10.615, 13.004], [1.214, 6.488, 14.895], [-1.271, 5.07, 15.469], [-4.251, 7.714, 13.831], [0.384, 1.88, 14.64], [-0.453, 7.876, 17.468], [-3.2, 10.191, 16.238], [1.927, 4.893, 17.256], [-3.536, 6.98, 18.041], [1.568, 1.371, 18.078], [-0.843, 3.675, 19.333], [-2.451, 9.703, 20.991], [2.665, 4.097, 20.372], [-0.063, 6.614, 20.152]]}}], "notes_on_the_results": {"notes": ["in cells 1 and 2 the two interfaces together are rich in the semiconductor's anions, as the search could choose among a face's endings and add atoms; a real contact with fewer to draw on could have another barrier", "in cells 1 and 2 none of the contact's atoms is clear of the semiconductor's, so the Fermi level is the reacted layer's, which needn't be a metal", "in all of its cells the two crystals have mixed, so the interface isn't abrupt: the barrier there is that of the mixed layer found, and not of the contact's own crystal and face, and the interface energy includes the heat of that reaction, as far as this thin cell and short search let it go", "the search could add or remove atoms at the chemical potentials given, as if from a reservoir, and the interface energy includes what that gained; had the two crystals been their only source, with pure elements left over, the same cells would give −2.83 J/m², or less if those elements reacted in turn", "in cells 1 and 2 the thin contact has sheared, changed its structure or lost its order, as most atoms in its middle have left its crystal's sites, and the interface energy includes what that gained"]}, "run_times": ["structure search with the learned potential PET-MAD, 3 runs (94 to 127 atoms): 296 to 370 s each on 16 vCPUs (Intel Xeon).", "r²SCAN relaxation in our DFT code, 2 runs (98 to 127 atoms): 367 to 441 s each on 16 vCPUs (Intel Xeon).", "r²SCAN single point in our DFT code (127 atoms): 1,562 s on 16 vCPUs (Intel Xeon).", "r²SCAN single point in our DFT code (98 atoms): 163 s on 16 vCPUs (Intel Xeon)."]}